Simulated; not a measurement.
{"formula": "Na2Sn(OH)6", "space_group": "R-3", "property": "spin–orbit splittings at the band edges", "method": {"name": "r²SCAN with spin–orbit coupling", "program": "dft", "known_error": "In our tests on 11 semiconductors with no atom heavier than tellurium, r²SCAN's split-off energies were typically 5% under the measured ones (in Carrier and Wei, arXiv:cond-mat/0403409), while its gaps are usually too narrow, and its spin splittings have had only one test against measurement (Sakano et al., arXiv:1205.3005)."}, "notes": ["The bands, and so the gap, were made self-consistent with spin–orbit coupling, with no atom moved.", "The crystal has an inversion, which with time reversal keeps every level twofold, so no band's spins are split.", "Coordinates of k are in the reciprocal axes of the conventional cell.", "The remaining notes are on the crystal's structure and ground state.", "A real form can lie above another if it is made at high pressure or temperature. DFT can also misrank two forms, as r²SCAN puts rutile above anatase, and hcp Co above bcc.", "The gap in r²SCAN+rVV10 is typically 20 to 30% too narrow, by our tests."], "caution": "The crystal's structure or ground state is in some doubt; see the notes after the results.", "structure": {"cell": {"a": 5.875, "c": 13.922}, "sites": [["Na", "6c", 0, 0, 0.333], ["Sn", "3a", 0, 0, 0], ["O", "18f", 0.0373, 0.3724, 0.7479], ["H", "18f", 0.0937, 0.7057, 0.519]], "relaxed_in": "r²SCAN+rVV10", "starting_structure": "a calculated one from the Materials Project"}, "values": {"r²SCAN_gap_without_the_coupling_eV": 4.25, "r²SCAN_gap_with_the_coupling_eV": 4.25, "valence_top_at": "zone-boundary point k = (0, 0.5, 1)", "conduction_bottom_at": "Γ", "valence_spin_splitting_meV": 0, "valence_spin_splitting_coefficient_α_eV_Å": 0, "conduction_spin_splitting_meV": 0, "conduction_spin_splitting_coefficient_α_eV_Å": 0}, "ground_state": {"method": "r²SCAN+rVV10", "program": "dft", "energy_above_hull_meV_per_atom": 8, "magnetic_order": "none"}, "notes_on_the_results": {"notes": ["Without the coupling, neither edge is a threefold level that lies clear of the other bands, so no split-off energy is given.", "The remaining notes are on the crystal's structure and ground state.", "The crystal's relaxation moved far from the starting structure.", "The crystal lies 8 meV per atom above another structure of this formula, one from OQMD in space group P-3."]}, "run_times": {"this_property": ["r²SCAN single point, 2 runs (15 atoms): 5 s (4×4×4 k-mesh) and 10 s (7×7×7 k-mesh) on 4 vCPUs (AMD EPYC).", "r²SCAN single point with band energies, 2 runs (15 atoms, 4×4×4 k-mesh): 6 s (bands at 25 k-points) and 9 s (bands at 81 k-points) on 4 vCPUs (AMD EPYC).", "r²SCAN+SOC single point with band energies (15 atoms, 4×4×4 k-mesh, with a search for the band edges over many further k-points): 6 s on 16 vCPUs (AMD EPYC).", "Together these used 3.6 vCPU-minutes."]}}